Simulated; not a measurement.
{"formula": "EuRh3B2", "space_group": "P6/mmm", "property": "magnetic moments under pressure", "method": {"name": "r²SCAN, from cells of slightly less and more volume with the shape and atoms relaxed, at 0 K", "program": "dft", "known_error": "In our tests of r²SCAN on three strongly magnetic metals, the net moment's fall with pressure was within 12% of the measured one in two of them, but three times too small in YFe₂, and in 29 crystals whose d ln m/d ln V was 1 or more, another meta-GGA found no magnetic order in half, and typically differed by a factor of two in the rest."}, "notes": ["The remaining notes are on the crystal's structure and ground state.", "r²SCAN puts Eu's filled 4f levels too high, which narrows the gap of a compound of divalent Eu or closes it, and its volume can be 5% too small. It also binds trivalent Eu too weakly, by about 0.6 eV for each Eu atom beyond its usual error, in our test against measurement.", "r²SCAN can choose the wrong magnetic order in a metal."], "structure": {"cell": {"a": 5.609, "c": 2.929}, "sites": [["Eu", "1a", 0, 0, 0], ["Rh", "3g", 0.5, 0, 0.5], ["B", "2c", "1/3", "2/3", 0]], "relaxed_in": "r²SCAN", "starting_structure": "a measured one from the Crystallography Open Database"}, "values": {"log_moment_slope_with_log_volume": 0.04, "hydrostatic_bulk_modulus_GPa": 206}, "ground_state": {"method": "r²SCAN", "program": "dft", "energy_above_hull_meV_per_atom": 0, "magnetic_order": "ferromagnetic"}, "notes_on_the_results": {"notes": ["With 2% less and more volume (steps of 0.02 in ln V), and the shape and atoms relaxed, in the same magnetic order, the pressure changes by +4.30 and −3.93 GPa, which is a bulk modulus of 206 GPa. Each 1% of volume changes a by 0.34% and c by 0.32%.", "The integral of the spin density's size, which is 1.19 μB per atom, changes by −0.07% when squeezed and by +0.07% when stretched, so d ln m/d ln V is 0.04. The net moment changes by −0.001 and +0.001 μB per formula unit."]}, "run_times": {"this_property": ["r²SCAN relaxation in a fixed cell, 5 runs (6 atoms, 1,377 k-points, spin-polarised, 1 step): 8 to 12 s each on 16 vCPUs (AMD EPYC), summing to 47 s."]}}